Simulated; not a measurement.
{"fragment": "Ta(CH3)3Cl2", "formula": "TaC3H9Cl2", "covered_by": "CH3*, 10 in the cell, or 6.5 a nm²", "face": "TaSi₂(10-12)", "about": "Part of a network of reactions for the thermal atomic layer deposition of TaSi2 on itself. The slab was cut from the crystal at rev-vdW-DF2's lattice (a = 4.800, c = 6.586 Å), and is 7.6 Å thick, with its lowest 52% of atoms held and Si outermost. In rev-vdW-DF2 it had the lowest surface energy of 24 endings of 6 low-index faces that aren't polar, each in its smallest cell, at chemical potentials midway between those of the film's equilibria with its two neighbouring solids. In rev-vdW-DF2's tests of this slab with Cl, CO and an adatom, a finer k-mesh than the energies' moved an energy of adsorption by up to 0.009 eV (0.6%), a wider cell (where the site was the same) by 0.01 eV (0.7%), and more held layers by 0.06 eV (3.8%), where the percentages are of those energies' mean size.", "method": "Plane-wave PAW DFT in our DFT code. rev-vdW-DF2 made the structures and vibrations, from starts that learned potentials proposed, and r²SCAN+rVV10, optB88-vdW and RPBE are single points on those structures. optB88-vdW is close kin to rev-vdW-DF2, so their agreement shows little. RPBE has no dispersion, so it binds large fragments too weakly, to the slab and to each other. A star marks what is adsorbed. Energies are electronic, with no zero-point energy unless they say so. PET-MAD ran with D3 dispersion. The slab is Ta27Si60, with its lowest 45 atoms held, in a cell of 1.53 nm² by 27.5 Å, with a dipole correction. Its k-mesh is 2×2 shifted for structures and 3×3 shifted for energies, which are extrapolated from a Gaussian smearing of 0.2 eV. Each energy had a search for lower electronic states. rev-vdW-DF2's also tested for a magnet, and the other methods have spin only where it found one. In a bond or a structure the slab's atoms are marked (s) and the layer's (l), and z is from the slab's highest atom under the layer alone. Atoms count as bonded within 1.22 times the sum of their covalent radii plus 0.1 Å, and hollows of different stacking aren't told apart. Wavenumbers are with the slab held still, so by the reduced mass the stretch of a bond to one of its atoms is too low, by up to about half where that atom is much the lighter. The layer is held still too, so the stretch of a heavy atom's bond to one of its light atoms can be several times too low. The layer's copies are spectators, and whatever the equation names is added to them. Every structure has that same count, which stay whole on the slab but are arranged anew, and its energy is taken against the layer alone, as its own search arranged it, which needn't be the lowest way. What is added can squeeze the spectators into the rest of a small cell, which can cost more than on a wide face at this coverage. Only a metal atom that is added, bare or in a complex, may bond to spectators, and not if one of its ligands is their like. Any other bond to one counts as another species, and so as another step. Whether such a layer would form, or last at a process's temperature, isn't tested here.", "the_layer_alone_in_rev-vdW-DF2": {"copies_by_their_bonds": {"C to 1 Si": 6, "C to 1 Si and 1 Ta; H to 1 Ta": 4}, "it_rebuilds_the_face": "It moves atoms of the slab by up to about 0.9 Å."}, "known_errors": ["Against 9 binding energies of H, O and small molecules on Ru, Rh and Ir, derived from measurements, the mean absolute error was 0.33 eV (29% of the mean size) in rev-vdW-DF2, 0.49 (43%) in r²SCAN+rVV10, 0.33 (29%) in optB88-vdW and 0.29 (25%) in RPBE. In rev-vdW-DF2, all of them were too strong. RPBE's error is mostly that of NH₃ and two alkanes, which it binds too weakly or not at all. In rev-vdW-DF2, 7 differences between them of over 0.2 eV (0.61 on average) were 25% off, and 100% had the right sign. So rev-vdW-DF2 missed our pass mark (0.2 eV and 25%, with differences under 50% off and 85% right in sign). Trends between faces are barely tested. No measured case had a halogen, a precursor or a large ligand, or was on Mo or a compound.", "In all 26 whole reactions that were checked against tabulated enthalpies (of metal halides, carbonyls and RuO₄), all four methods put the way from the gaseous precursor to the film too far uphill, by a mean 1.6 to 1.9 eV a molecule (47% to 57% of the mean size). Their spread doesn't show this error, and how it's shared among the steps is unknown.", "That check is of clean faces. Among spectators only two values were checked, water's binding among O on Ru and CO's barrier to burning among O on Rh (with 0.44 of a layer, against the measured 0.5), and the mean absolute error was 0.18 eV (20% of the mean size) in rev-vdW-DF2, 0.33 (37%) in r²SCAN+rVV10, 0.18 (21%) in optB88-vdW and 0.27 (30%) in RPBE. These are too few for a pass.", "A lower arrangement may exist. A fragment that is no step's reactant has seldom had such a start.", "Of 161 random states and tops on covered faces, a search twice as long from another seed found one lower by over 0.1 eV for 29 (18%), by 1.12 eV at most, and only a higher one for 25. It found one for 1 of the 2 that had none.", "In 14 random cases with no spin in the narrower cells, VASP's r²SCAN+rVV10 gave the saddles' heights over their two ends within 0.008 eV of this program's on average (1.0% of their mean size), and 0.04 eV at worst."], "search": "The learned potential PET-MAD relaxed 112 starts, and then 64 changes to the lowest. The starts brought the free molecule down onto the layer or into a hole in it, or took its poses from the clean face, so a lower form may lie behind a barrier. Some were set aside, as two spectators came within bonding distance (4 starts); one of the slab's atoms left its site (4 starts); it bonded to a spectator (2 starts). Another learned potential relaxed the lowest again. DFT relaxed 5 of the proposed structures.", "reaction": "Ta(CH3)3Cl2(g) → Ta(CH3)3Cl2*", "its_energy_eV": {"covered": {"rev-vdW-DF2": -0.47, "r²SCAN+rVV10": -0.58, "optB88-vdW": -0.65, "RPBE": 0.39, "range": "1.04 eV, 199% of their mean size (0.18 eV without RPBE)", "signs": "differ, but only by RPBE's"}, "clean": {"rev-vdW-DF2": -1.25, "r²SCAN+rVV10": -1.26, "optB88-vdW": -1.09, "RPBE": 0.88}}, "rise_from_the_clean_face_eV": {"rev-vdW-DF2": 0.78, "r²SCAN+rVV10": 0.68, "optB88-vdW": 0.43, "RPBE": -0.49, "range": "1.27 eV, 213% of their mean size (0.35 eV without RPBE)", "signs": "differ, but only by RPBE's"}, "in_rev-vdW-DF2": {"bonded": "it lies clear of the slab", "bonded_on_the_clean_face": "Ta to 3 Si and 3 Ta; C to 1 Si; C to 1 Ta; H to 1 Ta; Cl to 1 Ta (×2)", "bonds_to_the_slab_Å": "none, and the nearest contact is 3.27 Å", "own_bonds_Å": {"Ta1–C2": 2.15, "Ta1–C6": 2.15, "Ta1–C10": 2.14, "Ta1–Cl14": 2.34, "Ta1–Cl15": 2.33}, "bader_charge_e": -0.07, "bader_charges_e": {"Ta1": 2.25, "C2": -0.45, "C6": -0.44, "C10": -0.45, "Cl14": -0.57, "Cl15": -0.56}, "work_function_eV": {"the_layer_alone": 3.65, "with_it": 3.69}, "wavenumbers_cm-1": "13 19 29 29 39 50 55 92 97 148 153 168 175 195 225 243 322 338 474 503 511 519 619 632 644 647 661 1156 1158 1169 1367 1370 1372 1376 1379 1381 2896 2900 2918 2980 2986 2990 3023 3026 3028", "to_the_nearest_spectators_Å": ["H3–H(l) 2.46", "H4–H(l) 2.47", "H7–H(l) 2.90"], "structure_Å": "Ta1 0.00 0.00 4.87; C2 -1.48 0.94 3.64; H3 -2.49 0.58 3.92; H4 -1.31 0.66 2.58; H5 -1.46 2.04 3.71; C6 1.74 -0.86 3.95; H7 1.80 -1.95 4.09; H8 2.67 -0.40 4.30; H9 1.66 -0.66 2.86; C10 -0.27 -0.08 6.99; H11 -0.77 0.84 7.34; H12 -0.87 -0.95 7.32; H13 0.71 -0.13 7.48; Cl14 -1.12 -2.03 4.54; Cl15 1.15 2.01 5.08; H(l) -3.86 1.48 2.09; H(l) -0.18 2.59 1.52; H(l) 3.54 -3.75 2.62"}, "notes": ["Ta(CH3)3Cl2* is bound differently on the clean face (Ta to 3 Si and 3 Ta; C to 1 Si; C to 1 Ta; H to 1 Ta; Cl to 1 Ta (×2)), so the two faces' values are of unlike states."], "notes_on_the_results": {"doubts": ["Ta(CH3)3Cl2*, with the layer, moves an atom of the slab by about 1.2 Å, so it doesn't simply lie on the face as that was cut."]}, "run_times": ["a search for a fragment's layers with the learned potential PET-MAD (167 atoms): 6,184 s on 16 vCPUs (AMD EPYC).", "anneals by molecular dynamics, and relaxations with a learned potential, and not DFT (127 atoms): 109 s on one shared H100.", "relaxations with a learned potential, and not DFT, 2 runs (127 to 142 atoms): 2 to 3 s each on one shared H100.", "rev-vdW-DF2 relaxation of a slab in our DFT code, 10 runs (127 to 142 atoms): 189 to 1,991 s each on 16 vCPUs (AMD EPYC, Intel Xeon).", "rev-vdW-DF2 single point on a slab in our DFT code, with a search for lower electronic states, 6 runs (127 to 142 atoms): 55 to 1,590 s each on 16 vCPUs (AMD EPYC, Intel Xeon).", "a search for a fragment's poses with the learned potential PET-MAD (102 atoms): 1,146 s on 16 vCPUs (AMD EPYC).", "a search for a fragment's poses among spectators with the learned potential PET-MAD (142 atoms): 2,884 s on 16 vCPUs (Intel Xeon).", "r²SCAN+rVV10 single point on a slab in our DFT code, with a search for lower electronic states, 4 runs (127 to 142 atoms): 207 to 589 s each on 16 vCPUs (AMD EPYC, Intel Xeon).", "optB88-vdW single point on a slab in our DFT code, with a search for lower electronic states, 4 runs (127 to 142 atoms): 92 to 195 s each on 16 vCPUs (AMD EPYC, Intel Xeon).", "RPBE single point on a slab in our DFT code, with a search for lower electronic states, 4 runs (127 to 142 atoms): 70 to 370 s each on 16 vCPUs (AMD EPYC, Intel Xeon).", "rev-vdW-DF2 force constants of an adsorbate by finite differences in our DFT code, 3 runs (142 atoms): 1,199 to 1,779 s each on 16 vCPUs (Intel Xeon).", "rev-vdW-DF2 relaxation with a molecule's height held in our DFT code, with the learned potential PET-MAD choosing the steps, 2 runs (142 atoms): 564 to 605 s each on 16 vCPUs (Intel Xeon).", "a run of our DFT code that needed more memory (142 atoms): 819 s on 16 vCPUs (AMD EPYC).", "rev-vdW-DF2 single point on a slab in our DFT code, with a search for lower electronic states (142 atoms): 268 s on 32 vCPUs (AMD EPYC)."]}